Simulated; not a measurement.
{"formula": "Tl2(IO3)3", "space_group": "P-1", "property": "point defect", "of": {"defect": "O vacancy", "site": ["O", "2i", 0.4145, 0.1987, 0.4112]}, "method": {"name": "DD-RSH-CAM supercell at one k-point, with the atoms held where r²SCAN left them after a search in PBEsol, and corrected for its size", "program": "VASP 6.6.1, with our DFT code for the band gap and the permittivities, our DFT code for the step to the valence-band top, and pydefect 0.10.1 for the correction", "known_error": "Seven anion vacancies' levels were 0.2 eV from measured ones on average. Any check of this hybrid's levels against measurement, here or in the notes, used r²SCAN's step from the supercell's highest filled level to the valence-band top. None was repeated with the hybrid's own step, which is used here. That step is calculated in our DFT code, and is taken to be the same in VASP."}, "notes": ["In our tests on nine oxides of Zn, Cd or main-group metals, DD-RSH-CAM's gap was always wider than the measured one, by 0.7 eV on average. So this gap may be too wide, and levels may lie nearer one edge or both than is given.", "The remaining notes are on the crystal's structure and ground state.", "The gap in r²SCAN is typically 20 to 30% too narrow, by our tests."], "caution": "Some of these results are doubtful; see the notes after them.", "structure": {"cell": {"a": 7.129, "b": 7.147, "c": 10.664, "alpha": 87.61, "beta": 72.51, "gamma": 72.22}, "sites": [["Tl", "1a", 0, 0, 0], ["Tl", "1e", 0.5, 0.5, 0], ["Tl", "2i", 0.1652, 0.0381, 0.5979], ["I", "2i", 0.034, 0.5246, 0.8108], ["I", "2i", 0.4129, 0.4474, 0.3686], ["I", "2i", 0.4463, 0.9645, 0.1926], ["O", "2i", 0.0426, 0.5487, 0.3213], ["O", "2i", 0.081, 0.2112, 0.1817], ["O", "2i", 0.1577, 0.5466, 0.0491], ["O", "2i", 0.2859, 0.1461, 0.8118], ["O", "2i", 0.3219, 0.8375, 0.326], ["O", "2i", 0.3384, 0.5608, 0.61], ["O", "2i", 0.4145, 0.1987, 0.4112], ["O", "2i", 0.4335, 0.827, 0.0536], ["O", "2i", 0.4665, 0.6195, 0.8097]], "relaxed_in": "r²SCAN", "starting_structure": "a calculated one from the Materials Project"}, "values": {"host_band_gap_eV": 3.84, "stable_charges": null, "transition_levels": [{"charges": "+2/0", "above_valence_band_eV": 1.72, "below_conduction_band_eV": 2.12}, {"charges": "0/-2", "above_valence_band_eV": null, "below_conduction_band_eV": null}]}, "ground_state": {"method": "r²SCAN", "program": "our DFT code", "energy_above_hull_meV_per_atom": 0, "magnetic_order": "none"}, "notes_on_the_results": {"notes": ["From another starting structure this defect rearranged the whole cell, so a lower form exists, its energies are upper limits, and its levels may be wrong.", "Charges from +2 to −2 were calculated, in a supercell of 84 atoms whose images lie 11.5 Å apart. There, at one mean-value k-point, away from Γ, VASP relaxed eleven defect structures with PBEsol, and then, with r²SCAN, the best at each charge that the defect held. A relaxation stops, often at its first step in the second functional, once it is predicted to gain under 4 meV more in the first or 8 meV in the second, and that gain is counted. One that runs out of steps may have up to 50 meV left. The size correction (after Kumagai and Oba) uses a static permittivity of 11.2 to 18.8 by axis. Of three sites it is on the one that is lowest at a charge of 0, by 0.01 and 0.02 eV in PBEsol. Its other charges were started only there, and on another site its levels may differ. Of the nine sites that O has, only three were calculated.", "VASP then ran DD-RSH-CAM on five of the defect's structures and on the perfect cell, with the atoms held. Those are the states that were stable in r²SCAN or might become so, and the hybrid hasn't tested any other charge. The valence-band top is the perfect cell's highest level, moved by DD-RSH-CAM's own step from its k-point to the true top, and the gap of 3.8 eV is DD-RSH-CAM's by our DFT code. These values leave out spin–orbit coupling, which hardly changes the ground state's gap. The step from the perfect cell's highest filled level to the valence-band top is 0.18 eV, by two DD-RSH-CAM runs in our DFT code on r²SCAN's structures: the perfect supercell at its one k-point, and the crystal's own cell on a k-mesh. Having only one k-point shifts that level, usually downwards through the exact exchange, and counting the step from it cancels that error. DD-RSH-CAM's share of exact exchange falls from 100% at short range to 23% at long range, which is the inverse of the crystal's electronic permittivity, and is half way between at 0.4 Å.", "The study in r²SCAN has these doubts. At a charge of −2, but for the move of the conduction-band bottom to HSE06's, electrons are bound hardly more deeply than in the perfect crystal, if at all, and may lie on the host. So that charge isn't counted. Whether a charge more negative than 0 is stable isn't known, since that turns on an energy that this method can't give. The hybrid ran only on its structures, so a level beside a charge of −2 isn't settled here either.", "As the Fermi level rises through the gap, the defect's charge seems to go from +2 to 0, then −2. (+2/0) lies 1.72 eV above the valence-band top and 2.12 eV below the conduction-band bottom. It takes more than one electron at once (negative U), and there the charge +1 lies 0.29 eV higher. (0/−2) isn't settled, and came out 2.76 eV above the valence-band top and 1.08 eV below the conduction-band bottom. It takes more than one electron at once (negative U), and there the charge −1 lies 0.26 eV higher.", "Counting from the valence-band top, the study from r²SCAN's energies, in HSE06's gap of 3.0 eV, has (+2/0) at 1.19 eV; (0/−2) at 2.21 eV. That puts (+2/0) 1.77 eV and (0/−2) 0.75 eV below HSE06's conduction-band bottom. Not all of that study's levels are settled.", "At a charge of 0, its nearest I (at first 1.81 Å away) moves about 0.1 Å inwards. At a charge of −2, its nearest I (at first 1.81 Å away) moves about 0.05 Å inwards. At a charge of +2, its nearest I (at first 1.81 Å away) moves about 0.55 Å outwards, and one I and one O have formed a bond of 2.01 Å.", "At a charge of +2, DD-RSH-CAM leaves a force of 2.2 eV/Å, net of any in the perfect cell, on an atom, so that state might gain up to some tenths of an eV by relaxing.", "The remark that a lower form exists rests on a run at a charge of +4, beyond the charges that were calculated here. So a further charge may be stable, but that doesn't show a lower form at any of these."]}, "run_times": {"this_property": ["Our DFT code, r²SCAN DFPT permittivity and Born charges with their ground state (28 atoms, 32 k-points, further k-points of its own for the field's response): 35 s on 16 vCPUs (AMD EPYC).", "Our DFT code, RPA@r²SCAN dielectric matrix at one q-point with its ground state (28 atoms, 2 k-points, 2,055 empty bands, 150 eV screening cutoff): 55 s on 16 vCPUs (AMD EPYC).", "Our DFT code, DD-RSH-CAM single point (28 atoms, 24 k-points): 4.6 min on 32 vCPUs (Intel Xeon).", "Our DFT code, DD-RSH-CAM's screened stand-in single point with band energies (28 atoms, 24 k-points, bands at 5 k-points): 8.5 min on 32 vCPUs (Intel Xeon).", "Our DFT code, r²SCAN single point, 2 runs (28 atoms): 10 s (24 k-points) and 15 s (90 k-points) on 16 vCPUs.", "Our DFT code, HSE06 single point with band energies (28 atoms, 24 k-points, bands at 5 k-points): 4.7 min on 32 vCPUs (Intel Xeon).", "Our DFT code, r²SCAN single point with band energies (28 atoms, 48 k-points, bands at 4 k-points): 11 s on 16 vCPUs (AMD EPYC).", "Our DFT code, r²SCAN DFPT Γ-point phonons, permittivity and Born charges with their ground state (28 atoms, 32 k-points, further k-points of its own for the field's response): 96 s on 16 vCPUs (AMD EPYC).", "pydefect, finite-size charge corrections, 16 runs: 2 to 3 s each on 4 vCPUs (AMD EPYC), summing to 36 s.", "Our DFT code, DD-RSH-CAM single point of the perfect supercell for the step to the valence-band top (84 atoms, 1 k-point): 51 s on 16 vCPUs (Intel Xeon).", "Our DFT code, DD-RSH-CAM single point with band edges for the step to the valence-band top (28 atoms, 48 k-points): 3.0 min on 16 vCPUs (Intel Xeon).", "Its runs, timed or not, include those on the perfect crystal, and the semilocal search for the defect's structures."]}}